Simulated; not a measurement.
{"formula": "LaCo2PN", "space_group": "Cmcm", "property": "magnetocrystalline anisotropy and orbital moments", "method": {"name": "r²SCAN with spin–orbit coupling, in the projected form, by second variation, summed by tetrahedra, without the spins' canting", "program": "dft", "known_error": "On 20 ferromagnetic metals in our tests, given their measured structures and orders, it had the measured easy direction for 16 and the anisotropy constant within a factor of two for 10, but another order can reverse its sign. r²SCAN has no unique form for spins that can tilt. On 60 random magnets with small cells, in the DFT code but with smearing, older PAW data and coarser k-meshes, the spin–orbit part in its multicollinear form, which we trust less, differed from the projected form's by a median of 21%, and had the other sign for 6."}, "notes": ["The anisotropy is for 0 K, and includes the dipolar energy. We haven't tested the orbital moments against measurements.", "The remaining notes are on the crystal's structure and ground state.", "r²SCAN can give a metal moments that are too large, or that the real one lacks, and can choose the wrong order.", "r²SCAN puts the magnetic metals Cr, Fe and Co too low in energy beside many of their compounds, so this crystal's energy above the hull may be too high."], "caution": "The crystal's structure or ground state is in some doubt; see the notes after the results.", "values": {"anisotropy_constant_MJ_per_m3": 0.25, "anisotropy_energy_meV_per_magnetic_atom": 0.053, "easy_axis": "c", "hard_axis": "b", "direction_is_clear_of_the_k_point_error": true, "orbital_moments_μB": {"spins along c": {"Co": 0.086}, "spins along a": {"Co": 0.079}}}, "structure": {"cell": {"a": 3.672, "b": 10.954, "c": 6.835}, "sites": [["La", "4c", 0, 0.4585, 0.25], ["Co", "8f", 0, 0.1739, 0.0526], ["P", "4c", 0, 0.7305, 0.25], ["N", "4a", 0, 0, 0]], "relaxed_in": "r²SCAN", "starting_structure": "a calculated one from the Alexandria database"}, "ground_state": {"method": "r²SCAN", "program": "dft", "energy_above_hull_meV_per_atom": 157, "magnetic_order": "antiferromagnetic"}, "notes_on_the_results": {"notes": ["In the calculated order, spins are parallel out to 2.58 Å, and opposed in all of the Co–Co pairs at 2.70 Å and in none at 3.67 Å. The real crystal's pattern can be another.", "Spin–orbit coupling is added to the collinear state by second variation. In r²SCAN the spin moments within atomic spheres are Co ±1.41, N ±0.19 μB.", "The easiest direction is c. Spins along a cost 0.053 meV per magnetic atom more, and along b, the hardest, 0.088. The barrier between the first two is K = 0.247 MJ/m³, to within about 0.089 from the k-points and how they are summed.", "In meV per magnetic atom, the energy along a less that along c is made of +0.091 from spin–orbit coupling in second variation with smearing, −0.008 from removing the smearing and −0.029 from the dipolar fields between the atoms (without a sample's shape). Half the change in each element's spin–orbit energy is La −0.007, Co +0.101, P −0.003, N −0.001. That splits what two elements cause together equally between them, and would add up to the first part if second order were exact.", "Orbital moments are means over a site's atoms, projected on orthogonalised (Löwdin) atomic orbitals, in second variation, and positive where parallel to the atom's spin.", "The dipolar part is summed over the spin density of the run without spin–orbit coupling. It leaves out each atom's field on itself, taking an atom to be all the points that lie nearest to it. With touching spheres as the atoms, it would be −0.028 meV per magnetic atom, in place of −0.029.", "In its projected form, r²SCAN sees the spin density only along the direction that is being tested, so a tilt of the spins away from that direction has no exchange field. Symmetry lets the spins cant when they lie along some of these directions. The projected form leaves out the energy of that canting, which can exceed the whole anisotropy, and reverse its sign.", "The finest k-mesh has 2,400 points. The directions' energies are summed on it by tetrahedra, which have no smearing but converge more slowly with the k-mesh. The density, the spin and orbital moments and the elements' shares have a Gaussian smearing of 0.1 eV. The PAW data and the cutoff, of 561 eV, are the defaults of the DFT code.", "The remaining notes are on the crystal's structure and ground state.", "Against the structure on which the magnetic orders were first compared, the lowest one's relaxation strains the crystal by up to 1.2% and shifts atoms by up to 0.05 Å."]}, "run_times": {"this_property": ["r²SCAN single point (10 atoms, 300 k-points, spin-polarised): 39 s on 4 vCPUs (Intel Xeon).", "NumPy and SciPy, dipolar sum over the spin density: 5 s on 4 vCPUs (Intel Xeon).", "r²SCAN single point with force-theorem magnetic anisotropy, continued from the converged state (10 atoms, 300 k-points, 2,400-point k-mesh for the non-self-consistent bands, spin-polarised): 7.1 min on 4 vCPUs (Intel Xeon).", "Together these used 31 vCPU-minutes."]}}